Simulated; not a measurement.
{"formula": "BaLaMnNbO6", "space_group": "P1", "property": "piezoelectric response", "method": {"name": "r²SCAN+U (U = 1.7 eV on Mn), from the Berry phases and stresses of strained cells, the Born charges and the vibrations at Γ, at 0 K, with those charges from Berry phases, and with the electronic permittivity in HSE06, in its magnetic order", "program": "dft", "known_error": "In our tests of r²SCAN on three crystals like wurtzite, d₃₃ was 2 to 20% from the measured one, and a soft crystal's coefficients, or those whose electrons' and atoms' parts largely cancel, can be much further off; none of those tests was on a magnet."}, "notes": ["Perturbation theory here doesn't take r²SCAN with spin, so the electronic permittivity, on which k² and g rest in part, is HSE06's. In our tests HSE06's electronic permittivity was 5% below the measured one in MnO, and 7 to 25% below PBEsol+U's in four oxides.", "The coefficients are the independent ones of one domain, in Voigt's notation, with x along a and y in the plane of a and b. e is for a held strain, and d for a free crystal. Both change sign in the inverted crystal.", "The remaining notes are on the crystal's structure and ground state.", "In our tests on oxides of divalent Mn or Ni, the gap in r²SCAN with a U was mostly too narrow, by up to 1.8 eV.", "r²SCAN+U can choose the wrong magnetic order, or give one to a crystal that really has none."], "caution": "The crystal's structure or ground state is in some doubt; see the notes after the results.", "structure": {"cell": {"a": 5.767, "b": 5.76, "c": 5.759, "alpha": 90.42, "beta": 119.45, "gamma": 119.49}, "sites": [["Ba", "1a", 0, 0, 0], ["La", "1a", 0.0035, 0.5163, 0.4869], ["Mn", "1a", 0.5026, 0.2529, 0.75], ["Nb", "1a", 0.5025, 0.7498, 0.2528], ["O", "1a", 0.0226, 0.5321, 0.0577], ["O", "1a", 0.4651, 0.5467, 0.5311], ["O", "1a", 0.4629, 0.9168, 0.95], ["O", "1a", 0.4957, 0.4598, 0.0626], ["O", "1a", 0.5923, 0.0866, 0.4827], ["O", "1a", 0.984, 0.9446, 0.4821]], "relaxed_in": "r²SCAN+U (U = 1.7 eV on Mn)", "starting_structure": "a calculated one from the Alexandria database"}, "values": {"largest_longitudinal_e_C_per_m2": 1.58, "largest_longitudinal_d_pC_per_N": 10.7, "largest_shear_d_pC_per_N": 12.1, "size_of_hydrostatic_d_pC_per_N": 6.4, "largest_longitudinal_g_mV_m_per_N": 34.3, "largest_thickness_coupling_k2_percent": 4.1, "largest_shear_thickness_coupling_k2_percent": 3.0, "largest_clamped_film_e31f_C_per_m2": 0.84, "largest_harvesting_figure_GPa": 2.2, "e_C_per_m2": {"e11": 0.1, "e12": -0.25, "e13": 0.21, "e14": 0.0, "e15": -0.25, "e16": -0.2, "e21": -0.02, "e22": 1.1, "e23": 0.36, "e24": -0.13, "e25": 0.03, "e26": 0.07, "e31": -0.06, "e32": -0.39, "e33": -1.24, "e34": 0.48, "e35": -0.04, "e36": 0.09}, "d_pC_per_N": {"d11": 0.7, "d12": -1.8, "d13": 1.6, "d14": 0.2, "d15": -4.6, "d16": -3.6, "d21": -3.2, "d22": 6.6, "d23": 0.4, "d24": -4.6, "d25": -0.5, "d26": 0.4, "d31": 3.1, "d32": -1.2, "d33": -6.9, "d34": 10.2, "d35": 1.1, "d36": 1.4}}, "ground_state": {"method": "r²SCAN+U", "program": "dft", "energy_above_hull_meV_per_atom": 21, "magnetic_order": "antiferromagnetic"}, "notes_on_the_results": {"notes": ["Elastic constants, with the atoms free and no field: C₁₁ = 247, C₁₂ = 105, C₁₃ = 93.6, C₂₂ = 222, C₂₃ = 90.1, C₃₃ = 216, C₄₄ = 55.0, C₅₅ = 61.6 and C₆₆ = 65.8 GPa, among others.", "The longitudinal e is largest in size along (x, y, z) = (0.00, −0.50, 0.86), at −1.58 C/m². Of that, +0.14 comes from the electrons with the atoms held, and −1.72 from the atoms' shifts.", "A plate's most nearly longitudinal thickness vibration has a coupling k² of up to 4.1%, with the plate's normal along (x, y, z) = (−0.06, −0.58, 0.81). Along it, the static permittivity with the cell held is 33.5, and the stiffness against stretching is 191 GPa. A shear thickness vibration's k² is up to 3.0%, with the normal along (x, y, z) = (−0.54, −0.69, 0.48). Its motion is along (x, y, z) = (0.69, −0.29, 0.66), with an e of 0.67 C/m² in size and a stiffness at zero field of 57.1 GPa. The static permittivity along that normal is 28.7.", "In a film that its substrate holds in the plane, the transverse coefficient e₃₁,f, which is the charge on its faces for a stretch in the plane, is up to 0.84 C/m² in size, with the film's normal along (x, y, z) = (−0.88, 0.47, 0.00). With that normal, e₃₁,f is +0.84 C/m² for a stretch along (x, y, z) = (0.47, 0.88, 0.02), against +0.01 for one across that. Of the +0.84, −0.06 comes from the electrons with the atoms held, and +0.90 from the atoms' shifts, to which the vibration at 195 cm⁻¹ (59% Mn and 38% O, by kinetic energy) gives +0.47. The harvesting figure e₃₁,f²/ε is up to 2.2 GPa, with the normal along (x, y, z) = (0.00, −0.62, 0.79), where the film's relative permittivity is 35.4.", "In size, the largest longitudinal d is 10.7 pC/N, along (x, y, z) = (0.00, −0.61, 0.79). The largest voltage coefficient g of a plate with electrodes on its faces, which is d over the free crystal's permittivity, both along its normal, is 34.3 mV m/N, along (x, y, z) = (−0.09, −0.63, 0.77). The largest shear coefficient of any cut is 12.1 pC/N in size, with the field along (x, y, z) = (0.59, −0.63, 0.50), and the shear in a plane that contains the field. The hydrostatic coefficient, which is the polarisation that an equal pressure on all sides gives, is 6.4 pC/N in size.", "For comparison, the crystal was relaxed again and calculated wholly in PBEsol, with a U of 3.9 eV on Mn. Its volume there is 1.5% smaller. Its gap on the k-mesh is then 2.51 eV. That gives a largest longitudinal e of 1.47 C/m² and d of 10.0 pC/N. That relaxation, and any run in PBEsol with phonons or Berry phases, count in this record's times, but not in its values.", "The remaining notes are on the crystal's structure and ground state.", "In rougher runs, whose k-points may differ, another magnetic order lies only 1.7 meV per Mn above the one that is given, and has a gap in r²SCAN+U that is about 0.4 eV narrower."]}, "run_times": {"this_property": ["r²SCAN+U finite-difference Γ-point phonons with their ground state (20 atoms, 60 k-points, spin-polarised): 43 min on 16 vCPUs (Intel Xeon).", "r²SCAN+U single point with Berry-phase polarisation, 74 runs (20 atoms, 75 k-points, spin-polarised): 23 s to 1.7 min each on 16 vCPUs (Intel Xeon), summing to 50 min.", "HSE06 single point (20 atoms, 18 k-points, spin-polarised): 1.9 min on 16 vCPUs (Intel Xeon).", "HSE06 DFPT permittivity and Born charges with their ground state (20 atoms, 18 k-points, further k-points of its own for the field's response, spin-polarised): 13 min on 32 vCPUs (Intel Xeon).", "PBEsol+U single point (20 atoms, 32 k-points, spin-polarised): 25 s on 4 vCPUs (Intel Xeon).", "PBEsol+U single point (20 atoms, 168 k-points, spin-polarised): 28 s on 16 vCPUs (AMD EPYC).", "PBEsol+U relaxation (20 atoms, 32 k-points, spin-polarised, 6 steps): 34 s on 16 vCPUs (Intel Xeon).", "PBEsol+U single point with band energies, 3 runs (20 atoms, 168 k-points, spin-polarised): from 42 s (bands at 15 k-points) to 62 s (bands at 146 k-points) on 16 vCPUs, summing to 2.6 min.", "PBEsol+U DFPT Γ-point phonons, permittivity and Born charges with their ground state (20 atoms, 60 k-points, further k-points of its own for the field's response, spin-polarised): 6.3 min on 16 vCPUs (Intel Xeon).", "PBEsol+U single point with Berry-phase polarisation, 13 runs (20 atoms, 75 k-points, spin-polarised): 16 to 66 s each on 16 vCPUs (Intel Xeon), summing to 6.3 min.", "Together these used 37 vCPU-hours."]}}